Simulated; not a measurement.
{"series": "Ions by the loss of Me from MMe2(GeH3), in the gas", "what_changes": "the central atom, M", "about": "These values are gathered from the members' own records, and the series may have further members that aren't given here. A pair of members is compared in the methods that have both. The methods disagree on it if two put it in opposite orders, each by more than any stated margin, and it's otherwise too close to tell if one is within that margin. Signs are counted likewise. A percentage is null where the mean size is within the margin. Agreement between methods doesn't show that they're right.", "quantities": [{"quantity": "the threshold at 0 K of dissociative attachment, with the electron on what is lost, in eV", "methods_and_checks": ["A threshold is the least energy that an electron has to bring for the parts at rest, with no barrier or resonance calculated, and a negative one means that the step gives out energy. Single points in PySCF, in a triple-zeta basis with diffuse functions (quadruple zeta for CCSD(T)), on ωB97X-D3(BJ) structures, with a shared spin–orbit shift and, unless the value is vertical, zero-point energy. A member may never have been made. Each ion has the lowest form that any start reached. Other isomers weren't searched for, and may lie lower. Thresholds of attachment aren't checked against measurements."], "members": [{"member": "e⁻ + AlMe2(GeH3) → AlMe(GeH3) + CH3⁻", "ωB97M-V": 3.49, "PBE0-D3(BJ)": 3.38, "r²SCAN-D4": 3.31, "B2GP-PLYP-D3(BJ)": 3.42, "CCSD(T)": 3.41}, {"member": "e⁻ + GaMe2(GeH3) → GaMe(GeH3) + CH3⁻", "ωB97M-V": 3.09, "PBE0-D3(BJ)": 3.11, "r²SCAN-D4": 3.03, "B2GP-PLYP-D3(BJ)": 3.14, "CCSD(T)": 3.12}, {"member": "e⁻ + InMe2(GeH3) → InMe(GeH3) + CH3⁻", "ωB97M-V": 2.64, "PBE0-D3(BJ)": 2.63, "r²SCAN-D4": 2.52, "B2GP-PLYP-D3(BJ)": 2.63, "CCSD(T)": 2.62}], "agreement": {"margin": 0.05, "all methods": {"on_each_member's_sign": {"agree": 3, "disagree": 0}, "on_each_pair's_order": {"agree": 3, "disagree": 0}}, "PBE0-D3(BJ) against ωB97M-V": {"on_each_member's_sign": {"agree": 3, "disagree": 0}, "on_each_pair's_order": {"agree": 3, "disagree": 0}, "mean_difference": -0.0333, "mean_absolute_difference_as_percent_of_the_mean_size": 1.5, "mean_absolute_difference_in_changes_between_members_as_percent_of_their_mean_size": 15.3}, "r²SCAN-D4 against ωB97M-V": {"on_each_member's_sign": {"agree": 3, "disagree": 0}, "on_each_pair's_order": {"agree": 3, "disagree": 0}, "mean_difference": -0.12, "mean_absolute_difference_as_percent_of_the_mean_size": 3.9, "mean_absolute_difference_in_changes_between_members_as_percent_of_their_mean_size": 14.1}, "B2GP-PLYP-D3(BJ) against ωB97M-V": {"on_each_member's_sign": {"agree": 3, "disagree": 0}, "on_each_pair's_order": {"agree": 3, "disagree": 0}, "mean_difference": -0.01, "mean_absolute_difference_as_percent_of_the_mean_size": 1.4, "mean_absolute_difference_in_changes_between_members_as_percent_of_their_mean_size": 14.1}, "CCSD(T) against ωB97M-V": {"on_each_member's_sign": {"agree": 3, "disagree": 0}, "on_each_pair's_order": {"agree": 3, "disagree": 0}, "mean_difference": -0.0233, "mean_absolute_difference_as_percent_of_the_mean_size": 1.4, "mean_absolute_difference_in_changes_between_members_as_percent_of_their_mean_size": 12.9}}}, {"quantity": "the threshold at 0 K of dissociative ionisation, in eV", "methods_and_checks": ["A threshold is the least energy that an electron has to bring for the parts at rest, with no barrier or resonance calculated, and a negative one means that the step gives out energy. Single points in PySCF, in a triple-zeta basis with diffuse functions (quadruple zeta for CCSD(T)), on ωB97X-D3(BJ) structures, with a shared spin–orbit shift and, unless the value is vertical, zero-point energy. A member may never have been made. Each ion has the lowest form that any start reached. Other isomers weren't searched for, and may lie lower. The check that follows covers only the members that are marked as within it. On 16 measured thresholds of dissociative ionisation (of halomethanes, three hydrides and three carbonyls), ωB97M-V is off by a mean of 0.25 eV (2.1%), which passes the limit of 3% that was set beforehand, as do its trends."], "members": [{"member": "e⁻ + AlMe2(GeH3) → AlMe(GeH3)⁺ + CH3 + 2 e⁻", "ωB97M-V": 9.64, "PBE0-D3(BJ)": 9.59, "r²SCAN-D4": 9.55, "B2GP-PLYP-D3(BJ)": 9.54, "CCSD(T)": 9.7}, {"member": "e⁻ + GaMe2(GeH3) → GaMe(GeH3)⁺ + CH3 + 2 e⁻", "ωB97M-V": 9.15, "PBE0-D3(BJ)": 9.09, "r²SCAN-D4": 9.06, "B2GP-PLYP-D3(BJ)": 9.08, "CCSD(T)": 9.23}, {"member": "e⁻ + InMe2(GeH3) → InMe(GeH3)⁺ + CH3 + 2 e⁻", "ωB97M-V": 8.61, "PBE0-D3(BJ)": 8.49, "r²SCAN-D4": 8.41, "B2GP-PLYP-D3(BJ)": 8.45, "CCSD(T)": 8.61}], "agreement": {"margin": 0.05, "all methods": {"on_each_member's_sign": {"agree": 3, "disagree": 0}, "on_each_pair's_order": {"agree": 3, "disagree": 0}}, "PBE0-D3(BJ) against ωB97M-V": {"on_each_member's_sign": {"agree": 3, "disagree": 0}, "on_each_pair's_order": {"agree": 3, "disagree": 0}, "mean_difference": -0.0767, "mean_absolute_difference_as_percent_of_the_mean_size": 0.8, "mean_absolute_difference_in_changes_between_members_as_percent_of_their_mean_size": 6.8}, "r²SCAN-D4 against ωB97M-V": {"on_each_member's_sign": {"agree": 3, "disagree": 0}, "on_each_pair's_order": {"agree": 3, "disagree": 0}, "mean_difference": -0.127, "mean_absolute_difference_as_percent_of_the_mean_size": 1.4, "mean_absolute_difference_in_changes_between_members_as_percent_of_their_mean_size": 10.7}, "B2GP-PLYP-D3(BJ) against ωB97M-V": {"on_each_member's_sign": {"agree": 3, "disagree": 0}, "on_each_pair's_order": {"agree": 3, "disagree": 0}, "mean_difference": -0.11, "mean_absolute_difference_as_percent_of_the_mean_size": 1.2, "mean_absolute_difference_in_changes_between_members_as_percent_of_their_mean_size": 8.7}, "CCSD(T) against ωB97M-V": {"on_each_member's_sign": {"agree": 3, "disagree": 0}, "on_each_pair's_order": {"agree": 3, "disagree": 0}, "mean_difference": 0.0467, "mean_absolute_difference_as_percent_of_the_mean_size": 0.5, "mean_absolute_difference_in_changes_between_members_as_percent_of_their_mean_size": 7.8}}}, {"quantity": "the threshold at 0 K of dissociative attachment, with the electron on what remains, in eV", "methods_and_checks": ["A threshold is the least energy that an electron has to bring for the parts at rest, with no barrier or resonance calculated, and a negative one means that the step gives out energy. Single points in PySCF, in a triple-zeta basis with diffuse functions (quadruple zeta for CCSD(T)), on ωB97X-D3(BJ) structures, with a shared spin–orbit shift and, unless the value is vertical, zero-point energy. A member may never have been made. Each ion has the lowest form that any start reached. Other isomers weren't searched for, and may lie lower. Thresholds of attachment aren't checked against measurements."], "members": [{"member": "e⁻ + AlMe2(GeH3) → AlMe(GeH3)⁻ + CH3", "ωB97M-V": 1.99, "PBE0-D3(BJ)": 1.94, "r²SCAN-D4": 1.86, "B2GP-PLYP-D3(BJ)": 1.99, "CCSD(T)": 1.92}, {"member": "e⁻ + GaMe2(GeH3) → GaMe(GeH3)⁻ + CH3", "ωB97M-V": 1.53, "PBE0-D3(BJ)": 1.53, "r²SCAN-D4": 1.39, "B2GP-PLYP-D3(BJ)": 1.57, "CCSD(T)": 1.53}, {"member": "e⁻ + InMe2(GeH3) → InMe(GeH3)⁻ + CH3", "ωB97M-V": 0.92, "PBE0-D3(BJ)": 0.86, "r²SCAN-D4": 0.68, "B2GP-PLYP-D3(BJ)": 0.84, "CCSD(T)": 0.84}], "agreement": {"margin": 0.05, "all methods": {"on_each_member's_sign": {"agree": 3, "disagree": 0}, "on_each_pair's_order": {"agree": 3, "disagree": 0}}, "PBE0-D3(BJ) against ωB97M-V": {"on_each_member's_sign": {"agree": 3, "disagree": 0}, "on_each_pair's_order": {"agree": 3, "disagree": 0}, "mean_difference": -0.0367, "mean_absolute_difference_as_percent_of_the_mean_size": 2.5, "mean_absolute_difference_in_changes_between_members_as_percent_of_their_mean_size": 5.6}, "r²SCAN-D4 against ωB97M-V": {"on_each_member's_sign": {"agree": 3, "disagree": 0}, "on_each_pair's_order": {"agree": 3, "disagree": 0}, "mean_difference": -0.17, "mean_absolute_difference_as_percent_of_the_mean_size": 11.5, "mean_absolute_difference_in_changes_between_members_as_percent_of_their_mean_size": 10.3}, "B2GP-PLYP-D3(BJ) against ωB97M-V": {"on_each_member's_sign": {"agree": 3, "disagree": 0}, "on_each_pair's_order": {"agree": 3, "disagree": 0}, "mean_difference": -0.0133, "mean_absolute_difference_as_percent_of_the_mean_size": 2.7, "mean_absolute_difference_in_changes_between_members_as_percent_of_their_mean_size": 11.2}, "CCSD(T) against ωB97M-V": {"on_each_member's_sign": {"agree": 3, "disagree": 0}, "on_each_pair's_order": {"agree": 3, "disagree": 0}, "mean_difference": -0.05, "mean_absolute_difference_as_percent_of_the_mean_size": 3.4, "mean_absolute_difference_in_changes_between_members_as_percent_of_their_mean_size": 7.5}}}]}